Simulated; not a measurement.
{"formula": "Tl2VBr5", "space_group": "Cmcm", "property": "band gap", "method": {"name": "HSE06, without phonons or spin–orbit coupling, but for the values that name the coupling", "program": "dft", "known_error": "In our tests on 44 magnetic insulators of 3d metals, HSE06 missed the measured gap, mostly an edge of absorption, by 0.7 eV on average, and was usually too wide."}, "notes": ["Whether the gap is direct is judged in the zone of the magnetic cell, which is twice as large as the crystal's primitive cell and folds its bands.", "HSE06 can hold up moments and open a false gap in a compound that is really a metal, as many with one d electron or a mixed valence are.", "That is with the moments along c, and is only an estimate, since a magnet's band edges may be other states in the two methods.", "The remaining notes are on the crystal's structure and ground state.", "r²SCAN+U+rVV10 can choose the wrong magnetic order, or give one to a crystal that really has none."], "values": {"band_gap_eV": 2.21, "gap_type": "indirect", "least_direct_gap_eV": 2.25, "band_gap_with_spin_orbit_eV": 2.18, "sizes_of_the_largest_moments_within_atomic_spheres_μB": {"V": 1.84}}, "structure": {"cell": {"a": 11.432, "b": 8.936, "c": 10.033}, "sites": [["Tl", "8g", 0.2294, 0.247, 0.25], ["V", "4a", 0, 0, 0], ["Br", "4c", 0, 0.9144, 0.25], ["Br", "8e", 0.2225, 0, 0], ["Br", "8f", 0, 0.2739, 0.055]], "relaxed_in": "r²SCAN+U+rVV10 (U = 1 eV on V)", "starting_structure": "a calculated one, made by putting other elements into a structure from the Materials Project or the Crystallography Open Database and relaxing it with the learned potential PET-OMat"}, "ground_state": {"method": "r²SCAN+U+rVV10", "program": "dft", "energy_above_hull_meV_per_atom": 27, "band_gap_eV": 1.3, "band_gap_with_spin_orbit_eV": 1.27, "magnetic_order": "antiferromagnetic"}, "notes_on_the_results": {"notes": ["The gap with spin–orbit coupling is HSE06's, less the 0.03 eV that the coupling takes from the gap in r²SCAN+U+rVV10 on this structure."]}, "run_times": {"this_property": ["HSE06 single point with band energies (32 atoms, 4 k-points, bands at 6 k-points, spin-polarised): 97 s on 32 vCPUs (Intel Xeon)."]}}